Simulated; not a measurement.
{"formula": "Co2Sn3", "space_group": "R-3c", "property": "orbital make-up of the electronic states", "method": {"name": "r²SCAN, with Löwdin's projections of the states", "program": "our DFT code", "known_error": "In our tests on 61 crystals, our DFT code and VASP agreed within 0.05 eV on a centre and 1 point on a share nine times in ten, but another choice of orbitals often changes a share by 10 to 60% of itself, and typically moves a centre by 0.1 eV, or by 0.3 for an early metal's d and 0.7 for a metal's p."}, "notes": ["Our DFT code projects the states on free atoms' orbitals, made orthogonal by Löwdin's method, and our own script averages over energy, so counts and shares are approximate.", "A shell's centre is the mean energy of the middle 80% of its filled states, over all its element's atoms, and its marks are the means around their 10% and 90% points. Its count includes its share of the bonds, so a formally empty shell has one too.", "Energies are from the Fermi level, and states are counted down to −12 eV, or −17 for Sn 5s and Sn 5p. A shell may have gaps between its marks, so its centre is a mean and needn't be a level. Weight in a distant band can pull a mark far out, and the centre too.", "Densities of states are of both spins, and are converged to about 5%, except beside narrow peaks and in dips. Those at the Fermi level are averaged over about 0.1 eV, so beside a steep edge they take in its tail.", "The rest of the states lies in shells that aren't named, such as most elements' outer s, or in no orbital, as between the atoms. Most metals' empty p shells aren't projected on, so their neighbours' counts and shares take in part of that weight.", "These states are calculated without spin–orbit coupling, which would split Sn 5p.", "The remaining notes are on the crystal's structure and ground state.", "r²SCAN puts the magnetic metals Cr, Fe and Co too low in energy beside many of their compounds, so one that has been made can seem unstable, most of all where that element is among its competing phases. r²SCAN puts grey tin, the reference for Sn, about 0.1 eV per atom too far below white tin, the metal (against the real difference in Mehl et al., arXiv:2010.07168). So a metal's formation energy can be about 0.1 eV too high for each Sn atom, as our fit to measured intermetallics also finds, with a wide scatter. That changes its energy above the hull only where elemental Sn is a competing phase.", "r²SCAN can give a metal moments that are too large, or that the real one lacks, and can choose the wrong order."], "caution": "The crystal's structure or ground state is in some doubt; see the notes after the results.", "values": {"filled_shells": {"Co 3d": {"electrons_per_atom": 8.0, "centre_eV": -1.79, "lower_mark_eV": -3.3, "upper_mark_eV": -0.7}, "Sn 5s": {"electrons_per_atom": 1.6, "centre_eV": -7.23, "lower_mark_eV": -9.7, "upper_mark_eV": -3.1}, "Sn 5p": {"electrons_per_atom": 2.6, "centre_eV": -3.12, "lower_mark_eV": -7.5, "upper_mark_eV": -0.9}}, "states_at_the_fermi_level_per_eV_per_atom": 0.4, "mean_states_per_eV_per_atom_in_ranges_from_the_fermi_level": {"−1.5 to 0 eV": 1.01, "−0.3 to 0 eV": 0.37, "0 to 0.3 eV": 0.47, "0 to 1.5 eV": 0.49}, "shares_at_the_fermi_level_percent": {"Co 3d": 54, "Sn 5p": 34, "Sn 5s": 7, "the rest": 5}, "states_at_the_fermi_level_per_eV_per_atom_of_its_element": {"Co 3d": 0.54, "Sn 5s": 0.043, "Sn 5p": 0.23}}, "structure": {"cell": {"a": 6.174, "c": 17.615}, "sites": [["Co", "12c", 0, 0, 0.1709], ["Sn", "18e", 0.3523, 0, 0.25]], "relaxed_in": "r²SCAN", "starting_structure": "a calculated one from the Open Quantum Materials Database"}, "ground_state": {"method": "r²SCAN", "program": "our DFT code", "energy_above_hull_meV_per_atom": 152, "magnetic_order": "ferromagnetic"}, "notes_on_the_results": {"notes": ["Within 1.5 eV of the Fermi level the density of states, per eV and atom and averaged over about 0.1 eV, is highest (1.83) at −0.75 eV. It stays above half of that from −2.98 to −0.53 eV, which reaches beyond those 1.5 eV. Within 1.5 eV of the Fermi level it is lowest (0.31) at −0.30 eV.", "The remaining notes are on the crystal's structure and ground state.", "Another structure of this formula, one from Alexandria in space group C2/c, lies 13 meV per atom below the crystal."]}, "run_times": {"this_property": ["Our DFT code, r²SCAN single point with density of states (10 atoms, 7×7×7 k-mesh, 13×13×13 k-mesh for the density of states, spin-polarised): 64 s on 16 vCPUs (AMD EPYC)."]}}